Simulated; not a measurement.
{"formula": "Rb4InNp3S8", "space_group": "R-3m", "property": "band gap", "method": {"name": "HSE06, without phonons or spin–orbit coupling", "program": "dft", "known_error": "We have no test on such magnets, and in our tests on four magnetic dioxides of actinides HSE06 missed the measured gap by 0.3 eV on average."}, "notes": ["Whether the gap is direct is left open, since the calculated cell is nearly 4 copies of a smaller one, whose bands it folds together.", "HSE06 with spin–orbit coupling isn't set up here for magnets.", "Spin–orbit coupling, which is left out, splits a partly filled f shell, and may change this gap markedly.", "The remaining notes are on the crystal's structure and ground state.", "A partly filled 5f shell has several states in r²SCAN, and a calculation can end in one that is up to 0.1 eV per atom above the lowest, with another gap and another ranking of the magnetic orders.", "The ground state's moments on neptunium are the spins alone, without the orbital moments that spin–orbit coupling brings. The real moments on neptunium, and their order, may be quite different, or they may vanish.", "r²SCAN puts the filled 5f levels of neptunium too high and the empty ones too low, which can close a gap, and then makes its magnetic order unreliable.", "r²SCAN+rVV10 can give a metal moments that are too large, or that the real one lacks, and can choose the wrong order."], "caution": "The crystal's structure or ground state is in some doubt; see the notes after the results.", "values": {"band_gap_eV": 0.28, "gap_type": null, "least_direct_gap_eV": null, "band_gap_with_spin_orbit_eV": null}, "structure": {"cell": {"a": 8.255, "c": 22.707}, "sites": [["Rb", "3a", 0, 0, 0], ["Rb", "9e", 0.5, 0, 0], ["In", "3b", 0, 0, 0.5], ["Np", "9d", 0.5, 0, 0.5], ["S", "6c", 0, 0, 0.2323], ["S", "18h", 0.172, 0.828, 0.1023]], "relaxed_in": "r²SCAN+rVV10", "starting_structure": "a calculated one from the Alexandria database"}, "ground_state": {"method": "r²SCAN+rVV10", "program": "dft", "energy_above_hull_meV_per_atom": 40, "band_gap_eV": 0.0, "band_gap_with_spin_orbit_eV": 0.0, "magnetic_order": "ferromagnetic", "kind_of_order_is_decided_in_this_method": false}, "notes_on_the_results": {"notes": ["The remaining notes are on the crystal's structure and ground state.", "The magnetic order is undecided, since the lowest states are too close to rank with confidence.", "Spin–orbit coupling takes the ground state's density of states at the Fermi level from 0.16 to 0.23 per eV per atom."]}, "run_times": {"this_property": ["HSE06 single point with band energies, 2 runs (16 atoms, 50 k-points, spin-polarised): 18 min (bands at 4 k-points) and 25 min (bands at 3 k-points) on 16 vCPUs (Intel Xeon).", "HSE06 single point with band energies (16 atoms, 50 k-points, bands at 4 k-points, spin-polarised): 9.3 min on 32 vCPUs (Intel Xeon).", "PBEsol+U single point, 2 runs (16 atoms, 9 k-points, spin-polarised): 22 s to 4.1 min each on 4 vCPUs (Intel Xeon).", "PBEsol+U search for the lowest filling of the orbitals (16 atoms, 9 k-points, spin-polarised, light settings): 7.5 min on 4 vCPUs (Intel Xeon).", "Together these used 17 vCPU-hours."]}}